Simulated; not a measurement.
{"series": "Ions by the loss of OH from SiMe₃₋ₙ(OH)ₙ, in the gas", "what_changes": "the number of Me ligands that OH replaces, n", "about": "These values are gathered from the members' own records, and the series may have further members that aren't given here. A pair of members is compared in the methods that have both. The methods disagree on it if two put it in opposite orders, each by more than any stated margin, and it's otherwise too close to tell if one is within that margin. Signs are counted likewise. A percentage is null where the mean size is within the margin. Agreement between methods doesn't show that they're right.", "quantities": [{"quantity": "the threshold at 0 K of dissociative attachment, with the electron on what is lost, in eV", "methods_and_checks": ["A threshold is the least energy that an electron has to bring for the parts at rest, with no barrier or resonance calculated, and a negative one means that the step gives out energy. Single points in PySCF, in a triple-zeta basis with diffuse functions (quadruple zeta for CCSD(T)), on ωB97X-D3(BJ) structures, with a shared spin–orbit shift and, unless the value is vertical, zero-point energy. A member may never have been made. Each ion has the lowest form that any start reached. Other isomers weren't searched for, and may lie lower. Thresholds of attachment aren't checked against measurements."], "members": [{"member": "e⁻ + SiMe2(OH) → SiMe2 + OH⁻", "ωB97M-V": 2.47, "PBE0-D3(BJ)": 2.78, "r²SCAN-D4": 2.89, "B2GP-PLYP-D3(BJ)": 2.61, "CCSD(T)": 2.51}, {"member": "e⁻ + SiMe(OH)2 → SiMe(OH) + OH⁻", "ωB97M-V": 2.06, "PBE0-D3(BJ)": 2.38, "r²SCAN-D4": 2.49, "B2GP-PLYP-D3(BJ)": 2.21, "CCSD(T)": 2.12}, {"member": "e⁻ + Si(OH)3 → Si(OH)2 + OH⁻", "ωB97M-V": 1.51, "PBE0-D3(BJ)": 1.86, "r²SCAN-D4": 1.98, "B2GP-PLYP-D3(BJ)": 1.68, "CCSD(T)": 1.61}], "agreement": {"margin": 0.05, "all methods": {"on_each_member's_sign": {"agree": 3, "disagree": 0}, "on_each_pair's_order": {"agree": 3, "disagree": 0}}, "PBE0-D3(BJ) against ωB97M-V": {"on_each_member's_sign": {"agree": 3, "disagree": 0}, "on_each_pair's_order": {"agree": 3, "disagree": 0}, "mean_difference": 0.327, "mean_absolute_difference_as_percent_of_the_mean_size": 16.2, "mean_absolute_difference_in_changes_between_members_as_percent_of_their_mean_size": 4.2}, "r²SCAN-D4 against ωB97M-V": {"on_each_member's_sign": {"agree": 3, "disagree": 0}, "on_each_pair's_order": {"agree": 3, "disagree": 0}, "mean_difference": 0.44, "mean_absolute_difference_as_percent_of_the_mean_size": 21.9, "mean_absolute_difference_in_changes_between_members_as_percent_of_their_mean_size": 5.2}, "B2GP-PLYP-D3(BJ) against ωB97M-V": {"on_each_member's_sign": {"agree": 3, "disagree": 0}, "on_each_pair's_order": {"agree": 3, "disagree": 0}, "mean_difference": 0.153, "mean_absolute_difference_as_percent_of_the_mean_size": 7.6, "mean_absolute_difference_in_changes_between_members_as_percent_of_their_mean_size": 3.1}, "CCSD(T) against ωB97M-V": {"on_each_member's_sign": {"agree": 3, "disagree": 0}, "on_each_pair's_order": {"agree": 3, "disagree": 0}, "mean_difference": 0.0667, "mean_absolute_difference_as_percent_of_the_mean_size": 3.3, "mean_absolute_difference_in_changes_between_members_as_percent_of_their_mean_size": 6.3}}}, {"quantity": "the threshold at 0 K of dissociative ionisation, in eV", "methods_and_checks": ["A threshold is the least energy that an electron has to bring for the parts at rest, with no barrier or resonance calculated, and a negative one means that the step gives out energy. Single points in PySCF, in a triple-zeta basis with diffuse functions (quadruple zeta for CCSD(T)), on ωB97X-D3(BJ) structures, with a shared spin–orbit shift and, unless the value is vertical, zero-point energy. A member may never have been made. Each ion has the lowest form that any start reached. Other isomers weren't searched for, and may lie lower. The check that follows covers only the members that are marked as within it. On 16 measured thresholds of dissociative ionisation (of halomethanes, three hydrides and three carbonyls), ωB97M-V is off by a mean of 0.25 eV (2.1%), which passes the limit of 3% that was set beforehand, as do its trends."], "members": [{"member": "e⁻ + SiMe2(OH) → SiMe2⁺ + OH + 2 e⁻", "ωB97M-V": 11.92, "PBE0-D3(BJ)": 11.92, "r²SCAN-D4": 11.99, "B2GP-PLYP-D3(BJ)": 11.99, "CCSD(T)": 12.13}, {"member": "e⁻ + SiMe(OH)2 → SiMe(OH)⁺ + OH + 2 e⁻", "ωB97M-V": 11.93, "PBE0-D3(BJ)": 11.97, "r²SCAN-D4": 12.01, "B2GP-PLYP-D3(BJ)": 12.01, "CCSD(T)": 12.14}, {"member": "e⁻ + Si(OH)3 → Si(OH)2⁺ + OH + 2 e⁻", "ωB97M-V": 12.34, "PBE0-D3(BJ)": 12.38, "r²SCAN-D4": 12.39, "B2GP-PLYP-D3(BJ)": 12.4, "CCSD(T)": 12.53}], "agreement": {"margin": 0.05, "all methods": {"on_each_member's_sign": {"agree": 3, "disagree": 0}, "on_each_pair's_order": {"agree": 2, "disagree": 0, "too_close_to_tell": 1}}, "PBE0-D3(BJ) against ωB97M-V": {"on_each_member's_sign": {"agree": 3, "disagree": 0}, "on_each_pair's_order": {"agree": 2, "disagree": 0, "too_close_to_tell": 1}, "mean_difference": 0.0267, "mean_absolute_difference_as_percent_of_the_mean_size": 0.2, "mean_absolute_difference_in_changes_between_members_as_percent_of_their_mean_size": 9.5}, "r²SCAN-D4 against ωB97M-V": {"on_each_member's_sign": {"agree": 3, "disagree": 0}, "on_each_pair's_order": {"agree": 2, "disagree": 0, "too_close_to_tell": 1}, "mean_difference": 0.0667, "mean_absolute_difference_as_percent_of_the_mean_size": 0.6, "mean_absolute_difference_in_changes_between_members_as_percent_of_their_mean_size": 7.1}, "B2GP-PLYP-D3(BJ) against ωB97M-V": {"on_each_member's_sign": {"agree": 3, "disagree": 0}, "on_each_pair's_order": {"agree": 2, "disagree": 0, "too_close_to_tell": 1}, "mean_difference": 0.07, "mean_absolute_difference_as_percent_of_the_mean_size": 0.6, "mean_absolute_difference_in_changes_between_members_as_percent_of_their_mean_size": 4.8}, "CCSD(T) against ωB97M-V": {"on_each_member's_sign": {"agree": 3, "disagree": 0}, "on_each_pair's_order": {"agree": 2, "disagree": 0, "too_close_to_tell": 1}, "mean_difference": 0.203, "mean_absolute_difference_as_percent_of_the_mean_size": 1.7, "mean_absolute_difference_in_changes_between_members_as_percent_of_their_mean_size": 4.8}}}, {"quantity": "the threshold at 0 K of dissociative attachment, with the electron on what remains, in eV", "methods_and_checks": ["A threshold is the least energy that an electron has to bring for the parts at rest, with no barrier or resonance calculated, and a negative one means that the step gives out energy. Single points in PySCF, in a triple-zeta basis with diffuse functions (quadruple zeta for CCSD(T)), on ωB97X-D3(BJ) structures, with a shared spin–orbit shift and, unless the value is vertical, zero-point energy. A member may never have been made. Each ion has the lowest form that any start reached. Other isomers weren't searched for, and may lie lower. Thresholds of attachment aren't checked against measurements."], "members": [{"member": "e⁻ + SiMe2(OH) → SiMe2⁻ + OH", "ωB97M-V": 3.85, "PBE0-D3(BJ)": 3.81, "r²SCAN-D4": 3.85, "B2GP-PLYP-D3(BJ)": 3.94, "CCSD(T)": 3.84}, {"member": "e⁻ + SiMe(OH)2 → SiMe(OH)⁻ + OH", "ωB97M-V": 3.84, "PBE0-D3(BJ)": 3.81, "r²SCAN-D4": 3.87, "B2GP-PLYP-D3(BJ)": 3.95, "CCSD(T)": 3.86}], "agreement": {"margin": 0.05, "all methods": {"on_each_member's_sign": {"agree": 2, "disagree": 0}, "on_each_pair's_order": {"agree": 0, "disagree": 0, "too_close_to_tell": 1}}, "PBE0-D3(BJ) against ωB97M-V": {"on_each_member's_sign": {"agree": 2, "disagree": 0}, "on_each_pair's_order": {"agree": 0, "disagree": 0, "too_close_to_tell": 1}, "mean_difference": -0.035, "mean_absolute_difference_as_percent_of_the_mean_size": 0.9, "mean_absolute_difference_in_changes_between_members_as_percent_of_their_mean_size": null}, "r²SCAN-D4 against ωB97M-V": {"on_each_member's_sign": {"agree": 2, "disagree": 0}, "on_each_pair's_order": {"agree": 0, "disagree": 0, "too_close_to_tell": 1}, "mean_difference": 0.015, "mean_absolute_difference_as_percent_of_the_mean_size": 0.4, "mean_absolute_difference_in_changes_between_members_as_percent_of_their_mean_size": null}, "B2GP-PLYP-D3(BJ) against ωB97M-V": {"on_each_member's_sign": {"agree": 2, "disagree": 0}, "on_each_pair's_order": {"agree": 0, "disagree": 0, "too_close_to_tell": 1}, "mean_difference": 0.1, "mean_absolute_difference_as_percent_of_the_mean_size": 2.6, "mean_absolute_difference_in_changes_between_members_as_percent_of_their_mean_size": null}, "CCSD(T) against ωB97M-V": {"on_each_member's_sign": {"agree": 2, "disagree": 0}, "on_each_pair's_order": {"agree": 0, "disagree": 0, "too_close_to_tell": 1}, "mean_difference": 0.005, "mean_absolute_difference_as_percent_of_the_mean_size": 0.4, "mean_absolute_difference_in_changes_between_members_as_percent_of_their_mean_size": null}}}]}